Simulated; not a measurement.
{"formula": "BaLaCuTiO6", "space_group": "Pmma", "property": "magnetic ordering temperature, exchange couplings and magnons", "method": {"name": "r²SCAN linear response, with a classical Monte Carlo", "program": "The DFT code and UppASD 6.0.2", "known_error": "On insulators it came within a fifth of the measured ordering temperature for 10 of 16 in our first test, but within a quarter for only 3 of 11 in a second, where it gave 0.5 to 5 times the measured one."}, "notes": ["The spins are turned slightly, with all the electrons free to relax, and the energy is mapped on E = −Σ J e·e over pairs of unit vectors, so a positive J favours parallel spins.", "The response is on a k-mesh of 30 points, with 812 empty bands and a smearing of 0.05 eV.", "The Curie–Weiss temperature is much rougher than an ordering temperature, and can have the wrong sign where couplings compete.", "A coupling's neighbours are the number of such pairs that an atom of its first site has, on average.", "On Cu, r²SCAN's magnons are probably too high, as Sr₂CuO₂Cl₂'s are by over half.", "An element's sites are numbered as they come in the structure.", "The remaining notes are on the crystal's structure and ground state.", "r²SCAN can choose the wrong magnetic order, or give one to a crystal that really has none."], "caution": "Some of these results are doubtful; see the notes after them.", "structure": {"cell": {"a": 5.573, "b": 3.926, "c": 22.075}, "sites": [["Ba", "2e", 0.25, 0, 0.0643], ["Ba", "2e", 0.25, 0, 0.805], ["La", "2e", 0.25, 0, 0.3197], ["La", "2e", 0.25, 0, 0.5612], ["Cu", "2f", 0.25, 0.5, 0.4395], ["Cu", "2f", 0.25, 0.5, 0.6822], ["Ti", "2f", 0.25, 0.5, 0.1934], ["Ti", "2f", 0.25, 0.5, 0.9353], ["O", "2b", 0, 0.5, 0], ["O", "2d", 0, 0.5, 0.5], ["O", "2e", 0.25, 0, 0.1958], ["O", "2e", 0.25, 0, 0.4386], ["O", "2e", 0.25, 0, 0.6765], ["O", "2e", 0.25, 0, 0.9353], ["O", "4j", -0.0002, 0.5, 0.6211], ["O", "4j", 0.0006, 0.5, 0.871], ["O", "4j", 0.0147, 0.5, 0.2579]], "relaxed_in": "r²SCAN", "starting_structure": "a calculated one from the Materials Project"}, "values": {"neel_temperature_K": 519, "mean_field_temperature_K": 870, "curie_weiss_temperature_K": -714, "model_keeps_the_order": true, "magnon_bandwidth_meV": 637, "fastest_magnon_speed_km_per_s": 170, "mean_spins_with_what_they_induce_μB": {"Cu1": 0.79, "Cu2": 1.14}, "chief_couplings": [{"pair": "Cu1–Cu1", "distance_Å": 3.86, "neighbours": 2, "spins": "opposed", "J_meV": -31.4}, {"pair": "Cu1–Cu1", "distance_Å": 3.93, "neighbours": 2, "spins": "opposed", "J_meV": -34.0}, {"pair": "Cu1–Cu2", "distance_Å": 3.87, "neighbours": 2, "spins": "opposed", "J_meV": -50.1}, {"pair": "Cu1–Cu2", "distance_Å": 7.73, "neighbours": 2, "spins": "parallel", "J_meV": 2.7}, {"pair": "Cu2–Cu2", "distance_Å": 3.93, "neighbours": 2, "spins": "opposed", "J_meV": -38.3}, {"pair": "Cu2–Cu2", "distance_Å": 5.57, "neighbours": 2, "spins": "parallel", "J_meV": 2.6}, {"pair": "Cu2–Cu2", "distance_Å": 7.85, "neighbours": 2, "spins": "parallel", "J_meV": 3.2}]}, "ground_state": {"method": "r²SCAN", "program": "dft", "energy_above_hull_meV_per_atom": 25, "magnetic_order": "antiferromagnetic"}, "notes_on_the_results": {"notes": ["With all its spins parallel, the crystal lies 88 meV per spin above this order in r²SCAN, which is far less than in the model. So its spins don't follow the model, and none of these values can be relied on.", "In this calculation it is an insulator.", "All of one atom's couplings add up to: Cu1 +246, Cu2 +199 meV. In such a sum each counts as positive where it favours this order. The model fades them out between 7 and 14 Å, and each sum is of the faded ones, though the chief couplings are given whole. In the model, parallel spins lie 212 meV per spin above this order, with the structure held.", "In the model this order is stable against every small turn, so no spiral, canting or other order lies lower.", "In one direction its order has next to no stiffness, since its layers or chains are hardly coupled or since couplings cancel, and a lone layer or chain of such spins never quite orders. So the Monte Carlo's figure is only an estimate: the temperature at which the order spreads across the finite sample that was simulated, or across one of its layers. Whether and where the real crystal orders would depend on its anisotropy and on quantum fluctuations, which are left out.", "The magnons are from linear spin-wave theory without anisotropy. The long waves' speed in the slowest direction couldn't be settled. The highest magnons lie above this calculation's gap of about 0.51 eV, though the theory assumes that they lie far below the electrons' own excitations. So their bandwidth may be far too high.", "With the same couplings, quantum spins that all had one S would have mean-field and Curie–Weiss temperatures (S + 1)/S times as large as these classical ones. But the model's moments differ in size, and if the real spins do too, no such factor holds.", "The remaining notes are on the crystal's structure and ground state.", "Without a U, the gap in r²SCAN of a compound with moments on an open d shell can be several times too narrow."]}, "run_times": {"this_property": ["r²SCAN single point (80 atoms, 25 k-points, spin-polarised, light settings): 21 s on 16 vCPUs (AMD EPYC).", "r²SCAN single point with exchange couplings (80 atoms, 30 k-points, spin-polarised): 57 min on 32 vCPUs (Intel Xeon).", "UppASD, classical Heisenberg Monte Carlo temperature scan with the model's ground state and spin waves (8 spins and 388 couplings per cell, supercells of some thousands of spins): 1.7 min on 16 vCPUs (AMD EPYC).", "Together these used 31 vCPU-hours."]}}